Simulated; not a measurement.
{"formula": "TiV2W", "space_group": "Fm-3m", "property": "optical response and colour of a metal", "method": {"name": "r²SCAN", "program": "dft", "known_error": "In our tests on 21 metals, its reflectance near 633 nm missed the measured one by 4 percentage points in the median, but by 19 to 28 in copper, TiN and AuAl₂, and in an earlier test by 38 in VN."}, "notes": ["The spectrum is that of independent particles, without local fields or spin–orbit coupling. The free electrons' damping isn't calculated, but taken as 0.1 eV. The transitions between bands are smeared by 0.1 eV, and their lifetimes, which would smooth peaks and dips, are left out.", "A reflectance is a flat surface's at normal incidence, and the colour is that of its mirror reflection in daylight. They and ε are means over polarisations. The film is free-standing and has that mean ε, and the sunlight is AM1.5G. The sphere is far smaller than the wavelength, and a value for a range is a mean over photon energy. The dip is the lowest clear local minimum from 390 to 750 nm, and its place is only rough.", "These are the figures of the magnetic order that is given, and can change much with that order. The plasma energy and colour can be far off if the moments are false.", "The lowest plasmon is taken as the first energy at which ε₁ rises through zero with an ε₂ under 2, or under 5 if that zero is sharp. The strongest peak of energy loss can lie far higher. Over 8 eV ε₁ often grazes zero, so the plasmon can be many eV wide, and another zero could have counted. Its energy hasn't been tested against measurement.", "The remaining notes are on the crystal's structure and ground state.", "r²SCAN can give a metal moments that are too large, or that the real one lacks, and can choose the wrong order."], "structure": {"cell": {"a": 6.214}, "sites": [["Ti", "4a", 0, 0, 0], ["V", "8c", 0.25, 0.25, 0.25], ["W", "4b", 0.5, 0.5, 0.5]], "relaxed_in": "r²SCAN", "starting_structure": "a calculated one from the Alexandria database"}, "values": {"unscreened_plasma_energy_of_free_electrons_eV": 5.71, "lowest_plasmon_eV": 10.46, "interband_onset_eV": null, "reflectance_percent": {"450 nm": 51, "550 nm": 50, "633 nm": 50, "650 nm": 51}, "permittivity_at_633_nm": {"ε1": 3.8, "ε2": 19}, "dip_in_reflectance": {"wavelength_nm": 490, "reflectance_percent": 49}, "interband_ε2": {"0.5 eV": 33, "0.75 eV": 35, "1 eV": 36, "1.25 eV": 25, "1.5 eV": 21, "2 eV": 19, "3 eV": 20, "5 eV": 13}, "colour_CIELAB": {"L*": 76, "a*": 0, "b*": 0, "C*": 0}, "sunlight_absorbed_by_an_opaque_piece_percent": 41, "daylight_through_a_10_nm_film_percent": 22, "absorption_of_a_small_sphere_in_water_um2_per_um3": {"400 to 700 nm": 11, "700 to 1350 nm": 5.6}, "mean_interband_ε2_from_800_to_2500_nm": 31}, "ground_state": {"method": "r²SCAN", "program": "dft", "energy_above_hull_meV_per_atom": 24, "magnetic_order": "ferromagnetic"}, "notes_on_the_results": {"notes": ["The mean ε₁ first rises through zero at 1.70 eV, but with an ε₂ of 21 that is too damped to count as a plasmon. The lowest zero that is sharp, or has little loss, is the plasmon at 10.46 eV.", "Up to 8 eV, the mean ε₂ of the transitions between bands has local peaks of 48 at 0.9 eV and 24 at 4.2 eV. It is already over 1 at 0.3 eV, the lowest energy that is looked at, so no onset is given. A clear window, in which it stays under 1 just above the plasmon, is looked for only where the plasmon lies under 5 eV.", "Between 0.5 and 5 eV, a small sphere of it in water absorbs with its most prominent peak at 3.88 eV, where its cross-section for each volume is 21 μm² per μm³ and ε is 0.99 + 18i. By 5 eV that cross-section has risen further, to 29. The sphere's plasmon needs ε₁ near −3.5 and a small ε₂."]}, "run_times": {"this_property": ["r²SCAN single point with independent-particle optics (4 atoms, 16×16×16 k-mesh, 67 bands, k·p interpolation between the k-points, spin-polarised): 60 s on 4 vCPUs (AMD EPYC)."]}}